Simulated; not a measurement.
{"formula": "HfZrNi", "space_group": "Fmmm", "property": "orbital make-up of the electronic states", "method": {"name": "r²SCAN, with Löwdin's projections of the states", "program": "our DFT code", "known_error": "In our tests on 61 crystals, our DFT code and VASP agreed within 0.05 eV on a centre and 1 point on a share nine times in ten, but another choice of orbitals often changes a share by 10 to 60% of itself, and typically moves a centre by 0.1 eV, or by 0.3 for an early metal's d and 0.7 for a metal's p."}, "notes": ["Our DFT code projects the states on free atoms' orbitals, made orthogonal by Löwdin's method, and our own script averages over energy, so counts and shares are approximate.", "A shell's centre is the mean energy of the middle 80% of its filled states, over all its element's atoms, and its marks are the means around their 10% and 90% points. Its count includes its share of the bonds, so a formally empty shell has one too.", "Energies are from the Fermi level, and states are counted down to −12 eV, or −17 for Hf 5d and Zr 4d. A shell may have gaps between its marks, so its centre is a mean and needn't be a level. Weight in a distant band can pull a mark far out, and the centre too.", "Densities of states are of both spins, and are converged to about 5%, except beside narrow peaks and in dips. Those at the Fermi level are averaged over about 0.1 eV, so beside a steep edge they take in its tail.", "The rest of the states lies in shells that aren't named, such as most elements' outer s, or in no orbital, as between the atoms. Most metals' empty p shells aren't projected on, so their neighbours' counts and shares take in part of that weight.", "These states are calculated without spin–orbit coupling, which would split Hf 5d."], "structure": {"cell": {"a": 5.21, "b": 8.805, "c": 9.419}, "sites": [["Hf", "8i", 0, 0, 0.1612], ["Zr", "8h", 0, 0.3338, 0], ["Ni", "8f", 0.25, 0.25, 0.25]], "relaxed_in": "r²SCAN", "starting_structure": "a calculated one from the Alexandria database"}, "values": {"filled_shells": {"Hf 5d": {"electrons_per_atom": 3.1, "centre_eV": -1.74, "lower_mark_eV": -3.7, "upper_mark_eV": -0.3}, "Zr 4d": {"electrons_per_atom": 3.2, "centre_eV": -1.59, "lower_mark_eV": -3.8, "upper_mark_eV": -0.3}, "Ni 3d": {"electrons_per_atom": 8.8, "centre_eV": -2.38, "lower_mark_eV": -3.3, "upper_mark_eV": -1.3}}, "states_at_the_fermi_level_per_eV_per_atom": 0.76, "mean_states_per_eV_per_atom_in_ranges_from_the_fermi_level": {"−1.5 to 0 eV": 1.05, "−0.3 to 0 eV": 1.13, "0 to 0.3 eV": 0.84, "0 to 1.5 eV": 0.96}, "shares_at_the_fermi_level_percent": {"Hf 5d": 38, "Zr 4d": 32, "Ni 3d": 13, "the rest": 16}, "states_at_the_fermi_level_per_eV_per_atom_of_its_element": {"Hf 5d": 0.88, "Zr 4d": 0.73, "Ni 3d": 0.3}}, "ground_state": {"method": "r²SCAN", "program": "our DFT code", "energy_above_hull_meV_per_atom": 19, "magnetic_order": "none"}, "notes_on_the_results": {"notes": ["Within 1.5 eV of the Fermi level the density of states, per eV and atom and averaged over about 0.1 eV, is highest (1.51) at −0.40 eV. It stays above half of that from −0.97 to +0.03 eV. Within 1.5 eV of the Fermi level it is lowest (0.56) at −1.10 eV."]}, "run_times": {"this_property": ["Our DFT code, r²SCAN single point with density of states (6 atoms, 9×9×9 k-mesh, 16×16×16 k-mesh for the density of states): 24 s on 16 vCPUs (AMD EPYC)."]}}